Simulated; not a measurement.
{"material": "amorphous SiO₂/largely crystalline HfO₂ with an oxide layer of 75% Li and 25% Ta", "family": "dipole layers between amorphous silica and largely crystalline hafnia", "design": {"dopant": "Ta", "codopant": "Li", "share": 75}, "added_cations_1e14_per_cm2": {"Li": 5.44, "Ta": 1.81}, "method": "Learned potentials made this structure. NEP89 quenched the two films, and PET-MAD relaxed them, and then, with every mass set to 25 u, melted the middle of the stack at 5000 K, held it at 3200 K for 4.5 ps, cooled it to 1400 K in 9 ps and then to 100 K, and relaxed it. r²SCAN at 500 eV (PAW, Γ point, dipole correction) then relaxed it for up to 12 steps, towards 0.12 eV/Å. Atoms tagged 0 stayed where the potentials put them, and those tagged 2 moved as one body. The undoped stacks' and crystalline oxides' values were calculated beforehand in the DFT code, with the same PAW files. A threshold shift is the vacuum step of a blank, which is the same stack with a layer of HfO₂, less this stack's.", "check_against_measurements": "This method missed its check: for six elements, differences between mean shifts were 0.32 V off, where 0.25 was allowed and predicting no change gives 0.44. That supports a large change's direction, and not its size. The other quantities are unchecked. No measured shift was compared for Li.", "limits": "There is no silicon channel, gate metal or fixed charge, and the layer was put at the interface by hand. The potentials have no explicit long-range electrostatics. PET-MAD's energies favour large dipoles more than r²SCAN's do, so it probably exaggerates differences between layers. The slab's free faces can set its gap. The melt's height is fixed by an assumed volume for each oxide, which the added thickness mostly repeats.", "note": "This is one small glass. Its step scatters from glass to glass by 0.6 to 1.2 V, depending on the layer, so only the mean of many is a prediction. A state's shares are as the DFT code divides it among the atoms, and another division would give other shares.", "zero_of_the_shifts": "The blank only adds HfO₂ to HfO₂, which should shift nothing, yet its vacuum step lies 0.26 ± 0.05 V from that of the stack with no layer, for an unknown cause. So the zero of these shifts is unsure by about that much, and those from the blank were mostly more negative than the measured ones.", "threshold_shift_of_all_cells_V": {"mean": -0.899, "standard_error": 0.077, "cells": 127, "mean_from_the_stack_with_no_layer": -0.644}, "r2SCAN": {"vacuum_step_hafnia_less_silica_eV": -0.458, "slab_gap_eV": 3.743, "highest_filled_state_shares": {"O": 0.93, "Si": 0.04, "Hf": 0.01, "Ta": 0.0, "Li": 0.02}, "lowest_empty_state_shares": {"O": 0.37, "Si": 0.01, "Hf": 0.18, "Ta": 0.42, "Li": 0.02}, "threshold_shift_V": -0.713, "largest_force_left_eV_per_angstrom": 0.098, "dopants": {"Li": {"effective_coordination_number": 2.83, "oxygen_bond_angstrom": 1.927, "share_of_its_oxygens_on_Si": 0.44, "share_of_its_oxygens_on_Hf": 0.61}, "Ta": {"effective_coordination_number": 5.2, "oxygen_bond_angstrom": 1.936, "share_of_its_oxygens_on_Si": 0.3, "share_of_its_oxygens_on_Hf": 0.6}}, "Si_O_Si_bridges": 44, "oxygens_on_one_Si": 8, "O_O_bonds": 0}, "structure_from_the_learned_potentials": {"cell_angstrom": [10.5, 10.5, 28.0], "elements": "O O O O O Si Si O O O O O O O Si O O Si O O O Si Si Si Si O O Si O O O Si O Si O O O O O O O Si O O O Si O Si O O Si Si O O Si O Si O O Si Si O O O Si O Si O O Si O Si Hf Hf Hf Hf Hf O O O O Hf O O Hf O Hf Hf Hf O O O O Hf O Hf O O O O O O O O O O O O O O O Hf Hf O Hf O Hf O O O Hf O Hf O O O O Hf O Hf O Hf Hf Hf O O O O O O O O O Hf Ta O Li O O Ta Li Li O O O Li O O Li Li", "tags": "1110111100111110000111101000101100000110110110000100000100101100011000012121212121222121221112221112222122112112122122121111221111112122122122111111111111111111", "positions_angstrom": [[2.367, 1.326, 12.348], [2.241, 7.584, 10.625], [2.035, 4.96, 10.29], [6.349, 4.383, 5.912], [7.012, 8.841, 9.619], [3.444, 0.799, 11.227], [0.359, 6.205, 14.088], [3.91, 1.966, 10.118], [3.03, 7.819, 6.264], [0.044, 4.913, 8.642], [10.037, 0.32, 10.137], [2.729, 3.474, 14.811], [8.159, 9.829, 11.675], [4.642, 7.949, 13.741], [1.317, 0.762, 13.469], [4.617, 9.996, 6.432], [5.6, 1.878, 5.918], [1.66, 4.864, 8.699], [2.139, 3.711, 7.666], [9.594, 7.087, 14.366], [7.535, 4.53, 11.405], [4.61, 6.496, 13.125], [2.454, 8.824, 9.602], [7.954, 4.515, 6.176], [6.888, 5.994, 11.015], [3.749, 8.804, 8.613], [10.024, 2.492, 7.598], [2.183, 3.877, 6.045], [6.461, 2.522, 10.211], [4.959, 3.397, 7.991], [5.272, 2.523, 13.969], [7.829, 3.019, 10.904], [3.728, 3.622, 5.616], [8.817, 10.15, 6.312], [9.662, 0.844, 5.58], [1.021, 2.878, 5.45], [1.15, 9.013, 8.611], [5.042, 5.385, 14.249], [6.583, 6.331, 9.429], [2.187, 6.271, 8.103], [1.945, 1.773, 16.833], [2.025, 6.166, 11.449], [5.723, 0.973, 8.391], [9.584, 8.313, 9.96], [2.55, 10.196, 10.42], [6.803, 7.678, 8.463], [1.872, 5.429, 5.637], [10.202, 9.527, 9.095], [5.679, 7.827, 7.294], [10.494, 0.088, 12.703], [5.149, 3.364, 6.364], [10.038, 2.383, 5.97], [9.385, 9.998, 7.813], [8.171, 4.303, 7.792], [5.798, 0.552, 6.809], [5.572, 6.236, 11.839], [9.48, 3.697, 8.54], [8.848, 3.365, 5.43], [8.481, 1.878, 11.944], [4.233, 8.568, 7.099], [8.202, 8.484, 10.752], [9.108, 3.097, 9.944], [7.244, 10.468, 6.429], [8.555, 5.945, 5.66], [9.135, 7.288, 6.379], [3.223, 5.957, 12.481], [5.199, 2.287, 9.191], [8.223, 7.359, 7.738], [0.26, 7.228, 6.556], [1.817, 6.752, 6.592], [8.934, 8.699, 5.577], [9.367, 0.475, 11.619], [1.01, 1.448, 22.134], [5.232, 4.888, 18.45], [3.605, 3.198, 21.049], [10.418, 8.502, 18.443], [8.853, 6.698, 21.026], [4.021, 3.159, 18.964], [2.488, 4.947, 20.753], [6.651, 5.002, 16.86], [7.733, 4.949, 20.741], [6.327, 1.327, 15.24], [4.975, 3.202, 22.522], [7.418, 10.192, 22.559], [6.27, 1.446, 22.145], [1.096, 10.016, 17.85], [3.606, 6.7, 21.046], [7.931, 3.366, 17.154], [8.851, 10.198, 21.025], [2.162, 3.196, 22.57], [7.691, 2.84, 15.208], [9.061, 8.332, 16.955], [3.81, 10.431, 18.572], [6.27, 4.948, 22.142], [10.22, 3.198, 22.501], [1.014, 4.945, 22.136], [0.534, 2.0, 14.161], [6.527, 3.284, 18.748], [9.998, 2.449, 16.678], [5.015, 1.454, 20.564], [5.015, 8.448, 20.562], [7.419, 6.698, 22.557], [2.16, 6.698, 22.563], [6.262, 10.029, 18.703], [7.734, 8.447, 20.738], [10.262, 1.451, 20.544], [9.118, 6.705, 18.964], [9.171, 3.148, 18.896], [10.263, 8.452, 20.546], [3.997, 5.039, 16.767], [1.421, 4.602, 16.922], [6.271, 8.445, 22.141], [7.785, 6.622, 17.387], [7.418, 3.199, 22.559], [1.014, 8.449, 22.133], [3.8, 6.648, 18.864], [3.603, 10.201, 21.045], [4.974, 10.201, 22.517], [6.436, 8.213, 16.848], [2.159, 10.198, 22.566], [2.851, 10.402, 16.593], [5.072, 2.579, 16.553], [5.386, 1.563, 18.487], [6.346, 6.672, 18.796], [10.221, 6.699, 22.5], [4.974, 6.7, 22.522], [1.175, 3.197, 18.998], [5.01, 8.364, 18.4], [9.149, 5.052, 17.049], [2.559, 6.484, 16.805], [3.517, 8.334, 16.831], [0.053, 4.879, 18.485], [8.851, 3.199, 21.026], [0.266, 1.596, 18.395], [2.487, 1.45, 20.751], [10.262, 4.946, 20.548], [4.709, 0.073, 15.782], [2.489, 8.452, 20.753], [5.013, 4.953, 20.563], [1.066, 6.831, 18.148], [10.218, 10.204, 22.499], [7.734, 1.447, 20.748], [1.665, 6.604, 15.044], [7.684, 9.876, 17.278], [4.513, 3.795, 15.113], [9.156, 10.257, 18.794], [5.178, 8.598, 15.4], [7.58, 10.222, 15.264], [7.943, 7.127, 11.531], [0.939, 3.238, 15.571], [2.626, 3.291, 17.847], [8.901, 8.677, 14.757], [4.703, 0.113, 11.905], [0.734, 6.164, 12.44], [0.067, 4.566, 14.492], [6.202, 10.316, 10.965], [7.142, 1.355, 17.249], [2.072, 10.355, 14.584], [9.029, 3.177, 13.957], [4.014, 9.644, 13.408]]}, "structure_after_r2SCAN": {"cell_angstrom": [10.5, 10.5, 28.0], "elements": "O O O O O Si Si O O O O O O O Si O O Si O O O Si Si Si Si O O Si O O O Si O Si O O O O O O O Si O O O Si O Si O O Si Si O O Si O Si O O Si Si O O O Si O Si O O Si O Si Hf Hf Hf Hf Hf O O O O Hf O O Hf O Hf Hf Hf O O O O Hf O Hf O O O O O O O O O O O O O O O Hf Hf O Hf O Hf O O O Hf O Hf O O O O Hf O Hf O Hf Hf Hf O O O O O O O O O Hf Ta O Li O O Ta Li Li O O O Li O O Li Li", "tags": "1110111100111110000111101000101100000110110110000100000100101100011000012121212121222121221112221112222122112112122122121111221111112122122122111111111111111111", "positions_angstrom": [[2.207, 1.508, 12.116], [2.313, 7.601, 10.574], [2.047, 4.964, 10.277], [6.349, 4.383, 5.912], [6.996, 8.826, 9.622], [3.37, 0.912, 11.144], [0.228, 6.446, 13.849], [3.83, 2.02, 10.003], [3.03, 7.819, 6.264], [0.044, 4.913, 8.642], [9.98, 0.334, 10.112], [2.692, 3.757, 14.426], [8.115, 9.811, 11.668], [4.532, 8.183, 13.447], [1.206, 0.963, 13.278], [4.617, 9.996, 6.432], [5.6, 1.878, 5.918], [1.66, 4.864, 8.699], [2.139, 3.711, 7.666], [9.452, 7.327, 14.075], [7.395, 4.552, 11.402], [4.562, 6.699, 12.915], [2.461, 8.852, 9.587], [7.954, 4.515, 6.176], [6.812, 6.018, 10.946], [3.749, 8.804, 8.613], [10.024, 2.492, 7.598], [2.183, 3.877, 6.045], [6.407, 2.549, 10.182], [4.959, 3.397, 7.991], [5.224, 2.829, 13.558], [7.749, 3.057, 10.884], [3.728, 3.622, 5.616], [8.817, 10.15, 6.312], [9.662, 0.844, 5.58], [1.021, 2.878, 5.45], [1.15, 9.013, 8.611], [5.202, 5.674, 14.005], [6.611, 6.291, 9.342], [2.187, 6.271, 8.103], [1.914, 2.083, 16.482], [2.008, 6.21, 11.382], [5.723, 0.973, 8.391], [9.582, 8.316, 9.967], [2.545, 10.226, 10.388], [6.803, 7.678, 8.463], [1.872, 5.429, 5.637], [10.202, 9.527, 9.095], [5.679, 7.827, 7.294], [10.399, 0.139, 12.668], [5.149, 3.364, 6.364], [10.038, 2.383, 5.97], [9.385, 9.998, 7.813], [8.171, 4.303, 7.792], [5.798, 0.552, 6.809], [5.415, 6.447, 11.549], [9.48, 3.697, 8.54], [8.848, 3.365, 5.43], [8.38, 1.883, 11.891], [4.233, 8.568, 7.099], [8.194, 8.462, 10.751], [9.058, 3.162, 9.96], [7.244, 10.468, 6.429], [8.555, 5.945, 5.66], [9.135, 7.288, 6.379], [3.161, 5.995, 12.472], [5.174, 2.288, 9.166], [8.223, 7.359, 7.738], [0.26, 7.228, 6.556], [1.817, 6.752, 6.592], [8.934, 8.699, 5.577], [9.276, 0.498, 11.577], [0.966, 1.773, 21.726], [5.198, 5.203, 18.044], [3.561, 3.523, 20.641], [10.367, 8.812, 18.048], [8.809, 7.023, 20.618], [3.995, 3.479, 18.553], [2.444, 5.272, 20.345], [6.624, 5.306, 16.483], [7.689, 5.274, 20.333], [6.285, 1.617, 14.82], [4.931, 3.527, 22.114], [7.374, 10.517, 22.151], [6.226, 1.771, 21.737], [1.072, 10.315, 17.497], [3.562, 7.025, 20.638], [7.9, 3.671, 16.751], [8.807, 10.523, 20.617], [2.118, 3.52, 22.162], [7.64, 3.134, 14.814], [9.046, 8.67, 16.532], [3.766, 10.753, 18.226], [6.226, 5.273, 21.734], [10.176, 3.522, 22.093], [0.97, 5.27, 21.728], [0.43, 2.255, 13.851], [6.496, 3.59, 18.347], [9.954, 2.742, 16.317], [4.971, 1.779, 20.155], [4.971, 8.773, 20.154], [7.375, 7.023, 22.148], [2.116, 7.023, 22.154], [6.227, 10.341, 18.293], [7.69, 8.772, 20.33], [10.218, 1.776, 20.136], [9.06, 7.044, 18.547], [9.124, 3.469, 18.499], [10.219, 8.777, 20.138], [3.95, 5.35, 16.374], [1.4, 4.897, 16.564], [6.227, 8.77, 21.732], [7.766, 6.934, 16.95], [7.374, 3.524, 22.15], [0.97, 8.774, 21.725], [3.762, 6.952, 18.461], [3.559, 10.526, 20.637], [4.93, 10.526, 22.109], [6.418, 8.53, 16.437], [2.115, 10.524, 22.158], [2.835, 10.698, 16.326], [5.037, 2.891, 16.15], [5.374, 1.885, 18.103], [6.315, 6.998, 18.378], [10.177, 7.024, 22.092], [4.93, 7.024, 22.114], [1.122, 3.507, 18.626], [5.014, 8.657, 18.006], [9.124, 5.365, 16.653], [2.52, 6.797, 16.474], [3.495, 8.638, 16.462], [0.009, 5.186, 18.096], [8.807, 3.524, 20.618], [0.217, 1.903, 18.029], [2.443, 1.775, 20.343], [10.218, 5.271, 20.14], [4.686, 0.369, 15.438], [2.445, 8.777, 20.344], [4.969, 5.278, 20.155], [1.025, 7.141, 17.797], [10.174, 10.529, 22.091], [7.69, 1.772, 20.339], [1.533, 6.921, 14.76], [7.651, 10.196, 16.865], [4.486, 4.079, 14.737], [9.116, 10.582, 18.385], [5.172, 8.893, 15.051], [7.562, 10.538, 14.844], [7.893, 7.104, 11.502], [0.95, 3.506, 15.251], [2.579, 3.606, 17.495], [8.887, 8.999, 14.401], [4.616, 0.302, 11.905], [0.646, 6.336, 12.228], [-0.018, 4.81, 14.218], [6.077, 10.161, 11.089], [7.096, 1.662, 16.836], [2.023, 10.584, 14.355], [9.093, 3.363, 13.693], [3.793, 9.879, 13.37]]}, "run_times": ["melt and quench of 2 cells with the learned potential PET-MAD, 64 runs (160 atoms): 2,686 to 5,239 s each on 4 vCPUs (AMD EPYC, Intel Xeon).", "r²SCAN relaxation, 127 runs (160 atoms): 99 to 911 s each on 16 vCPUs (AMD EPYC, Intel Xeon).", "HSE06 single point, 3 runs (160 atoms): 622 to 738 s each on 16 vCPUs (Intel Xeon)."]}